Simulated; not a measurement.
{"formula": "La2YCoSn", "space_group": "P4/mmm", "property": "Mössbauer parameters", "of": {"nucleus": "119Sn"}, "method": {"name": "r²SCAN", "program": "dft", "known_error": "In our tests its isomer shifts missed 27 measured ones by 0.12 mm/s on average, and its splittings were typically a quarter off, and too large for tin(II)."}, "notes": ["The parameters are for atoms at rest. Velocities are for the γ ray of 23.87 keV. The splitting has the sign of eQVzz, for the excited level's tabulated quadrupole moment Q of −132 mb (Stone, IAEA, INDC(NDS)-0833, 2021).", "The isomer shift is against CaSnO₃ or SnO₂, from the density at the nucleus by a straight line that is fitted to the measured shifts of 27 sites. How well it ranks similar crystals hasn't been tested.", "Spin–orbit coupling is left out, which can move the gradients at and beside Sn. In our tests it moved some heavy elements' by next to nothing, and Bi's in Bi₂Se₃ by over half.", "The remaining notes are on the crystal's structure and ground state.", "r²SCAN puts the magnetic metals Cr, Fe and Co too low in energy beside many of their compounds, so one that has been made can seem unstable, most of all where that element is among its competing phases."], "structure": {"cell": {"a": 5.077, "c": 5.486}, "sites": [["La", "2e", 0, 0.5, 0.5], ["Y", "1a", 0, 0, 0], ["Co", "1b", 0, 0, 0.5], ["Sn", "1c", 0.5, 0.5, 0]], "relaxed_in": "r²SCAN", "starting_structure": "a calculated one from the Alexandria database"}, "values": {"sites": {"Sn": {"isomer_shift_mm_per_s": 1.78, "quadrupole_splitting_mm_per_s": -0.08, "Vzz_1e21_V_per_m2": 0.96, "asymmetry": 0, "Vzz_axis": "along c"}}}, "ground_state": {"method": "r²SCAN", "program": "dft", "energy_above_hull_meV_per_atom": 58, "magnetic_order": "none"}, "notes_on_the_results": {"notes": ["By Löwdin's projections, Sn's valence shell holds 1.45 s and 3.29 p electrons, of which the p orbital along the axis of Vzz holds 1.07 electrons, and the two across it 1.11 each on average. These counts move charge from anions to cations, so they compare only between sites with like neighbours, and to about 0.03 electron. In our tests an imbalance of under 0.2 electron followed the gradient poorly. In a few test crystals an s electron was worth about +3.6 mm/s of shift, and a p electron −0.4."]}, "run_times": {"this_property": ["r²SCAN single point with electric field gradients, 2 runs (5 atoms): 21 s (1,296 k-points) and 41 s (2,816 k-points) on 4 vCPUs (AMD EPYC).", "r²SCAN single point (5 atoms, 588 k-points): 15 s on 4 vCPUs (AMD EPYC).", "Together these used 5.1 vCPU-minutes."]}}